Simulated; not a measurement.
{"formula": "InAlSb2", "space_group": "P-4m2", "property": "point defect", "of": {"defect": "interstitial H"}, "method": {"name": "r²SCAN+rVV10 supercell at one k-point, searched from several starting structures in PBEsol, corrected for its size, and set against HSE06's band edges", "program": "VASP 6.6.1, with our DFT code for the band edges and the permittivity, and pydefect 0.10.1 for the correction", "known_error": "Hydrogen's levels were 0.07 eV from measured ones on average in eight semiconductors; formation energies were 0.5 eV off for Schottky and Frenkel pairs, nearly all in halides, and a like calculation of neutral oxygen vacancies was 0.8 eV off."}, "notes": ["Charges from +1 to −1 were calculated, in a supercell of 48 atoms whose images lie 11.8 Å apart. There, at one mean-value k-point, away from Γ, VASP relaxed eleven defect structures with PBEsol, and then, with r²SCAN+rVV10, the best at each charge that the defect held. A relaxation stops, often at its first step in the second functional, once it is predicted to gain under 4 meV more in the first or 8 meV in the second, and that gain is counted. One that runs out of steps may have up to 50 meV left. The size correction (after Kumagai and Oba) uses a static permittivity of 13.5 to 13.8 by axis.", "H₂ is taken as no richer than at 1000 K and 1 bar, and all else is at 0 K.", "Only its likeliest places were calculated, so a lower one may have been missed. Only the nearest neighbours are listed, so longer bonds may be left out.", "The remaining notes are on the crystal's structure and ground state.", "Without spin–orbit coupling, a narrow gap in r²SCAN+rVV10 of a compound of Sb, Te, Hg or Tl can be too wide as well as too narrow.", "With spin–orbit coupling a gap in r²SCAN+rVV10 is usually too narrow, so it needn't be nearer the real one than the gap without."], "structure": {"cell": {"a": 4.476, "c": 6.34}, "sites": [["In", "1a", 0, 0, 0], ["Al", "1c", 0.5, 0.5, 0.5], ["Sb", "2g", 0, 0.5, 0.2669]], "relaxed_in": "r²SCAN+rVV10", "starting_structure": "a calculated one from the Materials Project"}, "values": {"host_band_gap_eV": 1.26, "stable_charges": [1, -1], "transition_levels": [{"charges": "+1/-1", "above_valence_band_eV": 0.42, "below_conduction_band_eV": 0.84}], "formation_energy_with_fermi_level_at_valence_band_top_eV": {"+1": 1.47, "-1": 2.3}, "formation_energy_with_fermi_level_in_mid_gap_eV": 1.67, "growth_for_these_energies": {"favours_the_defect": "most", "chemical_potentials_from_elements_at_0_K_eV": {"H": -0.71}, "in_equilibrium_with": ["H₂ gas at 1000 K and 1 bar"]}}, "ground_state": {"method": "r²SCAN+rVV10", "program": "our DFT code", "energy_above_hull_meV_per_atom": 8, "magnetic_order": "none"}, "notes_on_the_results": {"notes": ["Aligned by the mean electrostatic potential, HSE06's valence-band top lies 0.16 eV below r²SCAN+rVV10's, and its conduction-band bottom 0.10 eV above r²SCAN+rVV10's, whose gap is 0.99 eV with the supercell's settings. These values leave out spin–orbit coupling, which narrows the ground state's gap by 0.22 eV. Unless it is said below, a deep level stays put while those edges move, so its depth changes by that edge's shift.", "The level (+1/−1) takes more than one electron at once (negative U), and there the charge 0 lies 0.39 eV higher by a hydrogen-like estimate.", "At a charge of +1, it has 1 Sb at 1.74 Å and 1 In at 2.05 Å. At a charge of −1, it has 1 Al at 1.62 Å, and one Al atom has moved 0.9 Å towards it.", "The remaining notes are on the crystal's structure and ground state.", "The crystal lies 8 meV per atom above another structure of this formula, one from Alexandria in space group I-42d."]}, "run_times": {"this_property": ["Our DFT code, r²SCAN single point, 2 runs (4 atoms): 3 s (294 k-points) and 6 s (72 k-points) on 4 vCPUs.", "Our DFT code, r²SCAN single point with band energies, 3 runs (4 atoms): from 4 s (245 k-points, bands at 4 k-points) to 13 s (72 k-points, bands at 66 k-points) on 4 vCPUs (Intel Xeon), summing to 27 s.", "Our DFT code, HSE06 single point with band energies (4 atoms, 108 k-points, bands at 2 k-points): 17 s on 16 vCPUs (AMD EPYC).", "Our DFT code, r²SCAN DFPT Γ-point phonons, permittivity and Born charges with their ground state (4 atoms, 245 k-points, further k-points of its own for the field's response): 78 s on 4 vCPUs (Intel Xeon Platinum 8488C).", "pydefect, finite-size charge corrections, 11 runs: 2 to 3 s each on 4 vCPUs (AMD EPYC), summing to 23 s.", "Its runs, timed or not, include those on the perfect crystal, and any on an element, but not those behind its hull of competing phases."]}}